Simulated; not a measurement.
{"formula": "Ca4S3Cl2", "space_group": "C2/m", "property": "band gap", "method": {"name": "HSE06, without phonons or spin–orbit coupling, but for the values that name the coupling", "program": "dft", "known_error": "In our tests on crystals other than halides to which it gave 4 to 6 eV, HSE06 missed 14 measured band gaps by 0.4 eV on average, nearly always too narrow, and 28 edges of absorption by as much, either way."}, "notes": ["Coordinates of k are in the reciprocal axes of the conventional cell."], "values": {"band_gap_eV": 4.04, "gap_type": "indirect", "valence_top_at": "Γ", "conduction_bottom_at": "zone-boundary point k = (1, 0, 0)", "least_direct_gap_eV": 4.29, "least_direct_gap_at": "zone-boundary point k = (1, 0, 0)", "band_gap_with_spin_orbit_eV": 4.02}, "structure": {"cell": {"a": 13.393, "b": 3.996, "c": 10.035, "beta": 121.57}, "sites": [["Ca", "4i", 0.2164, 0, 0.2911], ["Ca", "4i", 0.4005, 0, 0.1012], ["S", "2a", 0, 0, 0], ["S", "4i", 0.1954, 0, 0.8038], ["Cl", "4i", 0.3816, 0, 0.6134]], "relaxed_in": "r²SCAN+rVV10", "starting_structure": "a calculated one from the Alexandria database"}, "ground_state": {"method": "r²SCAN+rVV10", "program": "dft", "energy_above_hull_meV_per_atom": 54, "band_gap_eV": 3.34, "magnetic_order": "none"}, "notes_on_the_results": {"notes": ["The gap with spin–orbit coupling is HSE06's, less the 0.02 eV that the coupling takes from the gap in r²SCAN on this structure."]}, "run_times": {"this_property": ["HSE06 single point with band energies (9 atoms, 30 k-points, bands at 4 k-points): 11 s on 16 vCPUs (Intel Xeon).", "r²SCAN single point, 2 runs (9 atoms): 9 s (48 k-points) and 15 s (180 k-points) on 4 vCPUs (Intel Xeon).", "r²SCAN single point with band energies, 2 runs (9 atoms, 48 k-points): 8 s (bands at 10 k-points) and 15 s (bands at 89 k-points) on 4 vCPUs (Intel Xeon).", "r²SCAN+SOC single point with band energies (9 atoms, 48 k-points, with a search for the band edges over many further k-points): 11 s on 16 vCPUs (Intel Xeon).", "Together these used 9.0 vCPU-minutes.", "Of these, the runs added for a study of the band edges with spin–orbit coupling (methods run: r²SCAN, r²SCAN+SOC) used 6.1 vCPU-minutes.", "A calculation may also rest on runs that weren't added for it."]}}